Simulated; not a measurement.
{"material": "amorphous SiO₂/largely crystalline HfO₂ with an oxide layer of 50% Ce and 50% W", "family": "dipole layers between amorphous silica and largely crystalline hafnia", "design": {"dopant": "Ce", "codopant": "W", "share": 50}, "added_cations_1e14_per_cm2": {"Ce": 3.63, "W": 3.63}, "method": "Learned potentials made this structure. NEP89 quenched the two films, and PET-MAD relaxed them, and then, with every mass set to 25 u, melted the middle of the stack at 5000 K, held it at 3200 K for 4.5 ps, cooled it to 1400 K in 9 ps and then to 100 K, and relaxed it. r²SCAN at 500 eV (PAW, Γ point, dipole correction) then relaxed it for up to 12 steps, towards 0.12 eV/Å. Atoms tagged 0 stayed where the potentials put them, and those tagged 2 moved as one body. The undoped stacks' and crystalline oxides' values were calculated beforehand in the DFT code, with the same PAW files. A threshold shift is the vacuum step of a blank, which is the same stack with a layer of HfO₂, less this stack's.", "check_against_measurements": "This method missed its check: for six elements, differences between mean shifts were 0.32 V off, where 0.25 was allowed and predicting no change gives 0.44. That supports a large change's direction, and not its size. The other quantities are unchecked. No measured shift was compared for Ce. No measured shift was compared for W.", "limits": "There is no silicon channel, gate metal or fixed charge, and the layer was put at the interface by hand. The potentials have no explicit long-range electrostatics. PET-MAD's energies favour large dipoles more than r²SCAN's do, so it probably exaggerates differences between layers. The slab's free faces can set its gap. The melt's height is fixed by an assumed volume for each oxide, which the added thickness mostly repeats.", "note": "This is one small glass. Its step scatters from glass to glass by 0.6 to 1.2 V, depending on the layer, so only the mean of many is a prediction. A state's shares are as the DFT code divides it among the atoms, and another division would give other shares.", "zero_of_the_shifts": "The blank only adds HfO₂ to HfO₂, which should shift nothing, yet its vacuum step lies 0.26 ± 0.05 V from that of the stack with no layer, for an unknown cause. So the zero of these shifts is unsure by about that much, and those from the blank were mostly more negative than the measured ones.", "threshold_shift_of_all_cells_V": {"mean": -0.465, "standard_error": 0.059, "cells": 124, "mean_from_the_stack_with_no_layer": -0.196}, "r2SCAN": {"vacuum_step_hafnia_less_silica_eV": -2.217, "slab_gap_eV": 1.582, "highest_filled_state_shares": {"O": 0.96, "Si": 0.03, "Hf": 0.0, "Ce": 0.0, "W": 0.01}, "lowest_empty_state_shares": {"O": 0.04, "Si": 0.0, "Hf": 0.0, "Ce": 0.96, "W": 0.01}, "threshold_shift_V": 0.802, "largest_force_left_eV_per_angstrom": 0.529, "dopants": {"Ce": {"effective_coordination_number": 4.93, "oxygen_bond_angstrom": 2.222, "share_of_its_oxygens_on_Si": 0.22, "share_of_its_oxygens_on_Hf": 0.56}, "W": {"effective_coordination_number": 4.81, "oxygen_bond_angstrom": 1.855, "share_of_its_oxygens_on_Si": 0.1, "share_of_its_oxygens_on_Hf": 0.62}}, "Si_O_Si_bridges": 45, "oxygens_on_one_Si": 6, "O_O_bonds": 0}, "structure_from_the_learned_potentials": {"cell_angstrom": [10.5, 10.5, 30.0], "elements": "O O O O O Si Si O Si Si Si O Si Si O O O Si O Si Si O O Si Si Si O O O O O Si O O O O O O O O Si O O O Si O O O O O O O O Si O O O Si Si O Si Si Si O Si O Si O O O O O Hf O O O Hf O Hf O O O O O O O Hf O O O Hf Hf O O O O Hf O O O O O O Hf Hf O Hf O Hf O O Hf O O Hf Hf O O Hf O Hf O Hf O Hf O Hf O O Hf O Hf O O Hf O O O O O O O Hf Hf Ce O O O O W O O O W O O O W O O O O O Ce O W O Ce O Ce O O", "tags": "1010110000001111001011010011000100110011101000010101110010110100101101102112222212121122122122212121111111122221112221122112111222121212212112111111111111111111111111111111", "positions_angstrom": [[9.803, 8.058, 10.861], [6.463, 9.793, 5.203], [8.576, 6.284, 12.213], [7.145, 3.904, 5.584], [7.038, 4.221, 11.985], [9.444, 0.826, 9.003], [5.062, 9.721, 6.041], [4.737, 3.018, 6.127], [2.286, 0.317, 6.121], [1.471, 7.931, 7.39], [6.609, 5.971, 8.476], [3.157, 4.156, 7.857], [3.029, 5.465, 11.827], [9.085, 7.826, 12.304], [1.23, 8.112, 8.99], [4.66, 5.364, 11.821], [5.326, 6.929, 8.102], [5.747, 4.28, 6.319], [2.599, 6.93, 12.348], [3.699, 2.698, 7.317], [0.557, 8.888, 10.249], [5.046, 2.98, 10.827], [3.79, 0.089, 5.485], [5.442, 3.955, 12.039], [8.681, 3.822, 6.152], [6.807, 9.943, 8.47], [10.355, 10.258, 9.771], [4.358, 8.817, 11.799], [4.597, 8.189, 5.931], [6.177, 4.528, 7.87], [0.676, 4.201, 8.496], [4.009, 2.04, 10.051], [8.748, 3.639, 7.772], [8.982, 10.395, 5.264], [1.119, 7.462, 19.226], [6.902, 5.976, 10.054], [1.889, 9.407, 6.832], [8.011, 6.479, 7.755], [9.773, 2.239, 9.702], [7.819, 0.612, 9.029], [2.169, 4.123, 9.185], [4.516, 2.015, 8.536], [6.706, 5.513, 17.759], [9.978, 0.842, 7.48], [9.97, 1.032, 5.864], [5.452, 10.163, 7.58], [8.366, 7.775, 5.441], [2.509, 2.705, 9.966], [2.732, 6.909, 7.137], [1.716, 9.168, 11.349], [0.962, 0.732, 5.256], [2.702, 9.089, 13.891], [4.135, 0.532, 10.586], [2.839, 8.538, 12.345], [9.45, 2.54, 5.505], [2.49, 1.681, 6.994], [3.728, 1.29, 15.019], [7.912, 9.303, 5.782], [7.034, 9.952, 13.348], [6.15, 9.333, 9.836], [9.066, 6.73, 6.496], [7.925, 5.287, 11.129], [4.341, 6.862, 6.792], [4.889, 5.607, 5.887], [5.252, 9.954, 11.061], [9.337, 5.275, 5.814], [9.711, 3.715, 9.067], [6.282, 0.182, 12.096], [0.046, 7.358, 6.826], [2.438, 5.277, 10.293], [9.124, 4.65, 10.24], [7.828, 9.237, 7.416], [9.553, 9.368, 23.257], [9.261, 2.255, 21.065], [10.036, 8.974, 17.181], [0.166, 0.618, 22.978], [6.884, 7.618, 24.348], [5.733, 2.368, 24.787], [4.294, 2.366, 23.268], [2.925, 9.36, 24.73], [1.456, 5.88, 21.088], [0.481, 5.869, 24.793], [2.545, 9.012, 16.677], [5.734, 5.872, 24.787], [6.956, 3.331, 18.869], [3.953, 2.344, 21.204], [6.885, 4.119, 24.353], [2.924, 5.863, 24.741], [6.683, 9.392, 20.877], [0.166, 4.116, 22.981], [9.55, 2.368, 23.26], [2.618, 7.69, 20.671], [2.888, 0.617, 22.782], [5.413, 4.116, 22.971], [2.924, 2.359, 24.746], [9.365, 5.925, 21.135], [9.552, 5.868, 23.256], [1.515, 2.464, 20.61], [0.481, 2.366, 24.797], [9.186, 0.563, 19.054], [1.182, 0.525, 19.02], [6.691, 2.313, 21.106], [4.387, 4.025, 19.385], [2.775, 4.142, 20.655], [5.239, 9.5, 19.262], [9.872, 6.672, 15.477], [7.743, 7.637, 20.682], [5.415, 7.614, 22.962], [4.296, 5.864, 23.267], [2.891, 7.604, 22.782], [8.172, 2.372, 24.725], [5.227, 6.006, 19.169], [7.736, 8.667, 12.642], [4.019, 6.014, 20.976], [1.633, 7.614, 24.367], [1.631, 4.113, 24.373], [8.141, 4.118, 22.768], [9.514, 4.172, 19.48], [7.903, 0.564, 20.657], [8.141, 0.622, 22.768], [6.882, 0.619, 24.351], [0.074, 2.895, 17.354], [2.529, 0.624, 20.627], [8.172, 9.369, 24.718], [10.482, 2.205, 19.224], [8.428, 4.597, 16.048], [5.313, 2.24, 19.648], [2.888, 4.106, 22.789], [0.482, 9.366, 24.794], [4.298, 9.365, 23.259], [2.355, 1.669, 12.784], [1.633, 0.614, 24.369], [10.305, 5.839, 17.809], [0.169, 7.619, 22.973], [7.911, 3.992, 20.682], [5.733, 9.368, 24.781], [8.173, 5.872, 24.72], [9.244, 9.356, 21.029], [8.143, 7.616, 22.766], [9.113, 7.501, 19.229], [6.8, 5.719, 20.613], [5.411, 0.618, 22.966], [10.463, 9.352, 19.229], [4.06, 9.848, 15.376], [0.382, 4.488, 16.137], [4.0, 9.307, 21.033], [10.203, 8.245, 13.399], [4.891, 3.224, 13.393], [7.437, 8.431, 16.154], [0.15, 5.807, 19.651], [1.48, 4.577, 19.095], [3.802, 7.818, 18.857], [8.092, 0.184, 14.339], [3.114, 2.695, 13.903], [2.554, 4.313, 12.841], [3.972, 0.711, 19.238], [6.378, 7.751, 19.057], [3.293, 7.242, 16.858], [1.94, 3.355, 15.157], [4.493, 7.602, 15.658], [5.806, 9.75, 14.433], [3.976, 5.724, 17.572], [5.615, 3.585, 16.134], [7.328, 10.47, 16.38], [7.78, 2.031, 16.752], [7.101, 3.74, 16.961], [1.902, 6.504, 15.994], [0.555, 8.4, 15.294], [1.447, 9.357, 20.823], [8.403, 6.917, 17.077], [6.53, 0.614, 19.059], [5.208, 9.896, 17.12]]}, "structure_after_r2SCAN": {"cell_angstrom": [10.5, 10.5, 30.0], "elements": "O O O O O Si Si O Si Si Si O Si Si O O O Si O Si Si O O Si Si Si O O O O O Si O O O O O O O O Si O O O Si O O O O O O O O Si O O O Si Si O Si Si Si O Si O Si O O O O O Hf O O O Hf O Hf O O O O O O O Hf O O O Hf Hf O O O O Hf O O O O O O Hf Hf O Hf O Hf O O Hf O O Hf Hf O O Hf O Hf O Hf O Hf O Hf O O Hf O Hf O O Hf O O O O O O O Hf Hf Ce O O O O W O O O W O O O W O O O O O Ce O W O Ce O Ce O O", "tags": "1010110000001111001011010011000100110011101000010101110010110100101101102112222212121122122122212121111111122221112221122112111222121212212112111111111111111111111111111111", "positions_angstrom": [[9.786, 7.905, 10.762], [6.463, 9.793, 5.203], [8.437, 6.269, 12.211], [7.145, 3.904, 5.584], [7.056, 4.077, 11.866], [9.434, 0.813, 9.0], [5.062, 9.721, 6.041], [4.737, 3.018, 6.127], [2.286, 0.317, 6.121], [1.471, 7.931, 7.39], [6.609, 5.971, 8.476], [3.157, 4.156, 7.857], [3.009, 5.228, 11.903], [9.03, 7.784, 12.188], [1.24, 8.09, 8.977], [4.647, 5.189, 11.842], [5.326, 6.929, 8.102], [5.747, 4.28, 6.319], [2.526, 6.712, 12.387], [3.699, 2.698, 7.317], [0.497, 8.818, 10.202], [4.936, 2.755, 10.911], [3.79, 0.089, 5.485], [5.473, 3.798, 12.0], [8.681, 3.822, 6.152], [6.807, 9.943, 8.47], [10.298, 10.209, 9.786], [4.272, 8.581, 11.584], [4.597, 8.189, 5.931], [6.177, 4.528, 7.87], [0.676, 4.201, 8.496], [3.92, 1.902, 10.012], [8.748, 3.639, 7.772], [8.982, 10.395, 5.264], [1.15, 6.771, 18.923], [6.878, 5.95, 10.052], [1.889, 9.407, 6.832], [8.011, 6.479, 7.755], [9.774, 2.228, 9.697], [7.806, 0.613, 9.041], [2.158, 4.049, 9.173], [4.516, 2.015, 8.536], [7.0, 4.862, 17.388], [9.978, 0.842, 7.48], [9.97, 1.032, 5.864], [5.452, 10.163, 7.58], [8.366, 7.775, 5.441], [2.438, 2.587, 9.889], [2.732, 6.909, 7.137], [1.63, 9.01, 11.34], [0.962, 0.732, 5.256], [2.692, 8.861, 13.746], [3.99, 0.342, 10.39], [2.796, 8.311, 12.203], [9.45, 2.54, 5.505], [2.49, 1.681, 6.994], [4.03, 0.834, 14.839], [7.912, 9.303, 5.782], [6.92, 9.88, 13.169], [6.154, 9.266, 9.801], [9.066, 6.73, 6.496], [7.902, 5.234, 11.09], [4.341, 6.862, 6.792], [4.889, 5.607, 5.887], [5.113, 9.809, 10.928], [9.337, 5.275, 5.814], [9.715, 3.708, 9.058], [5.985, 0.097, 12.06], [0.046, 7.358, 6.826], [2.425, 5.109, 10.367], [9.15, 4.663, 10.233], [7.828, 9.237, 7.416], [9.553, 8.665, 22.897], [9.274, 1.559, 20.659], [10.367, 8.196, 16.887], [0.166, -0.085, 22.618], [6.885, 6.914, 23.988], [5.734, 1.665, 24.427], [4.294, 1.663, 22.908], [2.925, 8.656, 24.37], [1.452, 5.157, 20.764], [0.481, 5.165, 24.433], [2.716, 8.374, 16.436], [5.734, 5.168, 24.427], [6.896, 2.814, 18.675], [3.914, 1.682, 20.85], [6.886, 3.416, 23.993], [2.924, 5.16, 24.381], [6.712, 8.725, 20.509], [0.167, 3.413, 22.621], [9.551, 1.665, 22.9], [2.662, 6.979, 20.327], [2.888, -0.087, 22.422], [5.414, 3.413, 22.611], [2.925, 1.655, 24.386], [9.386, 5.191, 20.752], [9.552, 5.165, 22.896], [1.481, 1.826, 20.081], [0.482, 1.662, 24.437], [9.207, -0.262, 18.715], [1.199, -0.174, 18.618], [6.7, 1.623, 20.805], [4.334, 3.351, 18.981], [2.745, 3.464, 20.273], [5.278, 8.811, 18.956], [10.0, 6.086, 15.053], [7.778, 6.957, 20.314], [5.415, 6.911, 22.602], [4.297, 5.161, 22.907], [2.891, 6.901, 22.422], [8.173, 1.669, 24.365], [5.342, 5.256, 18.839], [7.775, 8.793, 12.335], [4.05, 5.317, 20.606], [1.634, 6.91, 24.007], [1.632, 3.41, 24.013], [8.142, 3.415, 22.408], [9.571, 3.461, 19.035], [7.936, -0.113, 20.311], [8.141, -0.081, 22.408], [6.882, -0.084, 23.991], [0.448, 2.294, 16.929], [2.504, -0.006, 20.242], [8.173, 8.666, 24.358], [10.43, 1.464, 18.661], [8.671, 3.847, 15.659], [5.322, 1.596, 19.352], [2.889, 3.403, 22.429], [0.483, 8.663, 24.434], [4.298, 8.661, 22.899], [2.551, 1.466, 12.712], [1.634, -0.089, 24.009], [10.311, 5.198, 17.401], [0.17, 6.916, 22.613], [8.002, 3.314, 20.34], [5.734, 8.665, 24.421], [8.174, 5.169, 24.36], [9.264, 8.633, 20.722], [8.144, 6.913, 22.406], [9.141, 6.833, 18.853], [6.846, 5.044, 20.285], [5.412, -0.085, 22.606], [10.531, 8.634, 18.933], [4.143, 9.345, 15.168], [0.544, 3.949, 15.72], [4.04, 8.565, 20.682], [10.078, 8.177, 13.35], [5.09, 3.096, 13.431], [7.814, 8.296, 16.126], [0.189, 5.124, 19.257], [1.586, 4.044, 18.652], [3.856, 7.06, 18.501], [7.802, 0.295, 14.178], [3.422, 2.338, 13.895], [2.6, 4.085, 12.956], [4.003, 0.026, 18.941], [6.396, 7.052, 18.72], [3.517, 6.618, 16.492], [2.446, 2.947, 15.283], [4.571, 7.091, 15.188], [5.897, 9.232, 14.263], [4.399, 5.124, 17.018], [6.167, 2.328, 15.94], [7.255, 10.262, 16.21], [8.466, 1.558, 17.137], [7.484, 3.079, 16.788], [2.076, 5.873, 15.73], [0.783, 7.823, 15.023], [1.499, 8.686, 20.469], [8.541, 6.441, 16.626], [6.553, 0.009, 18.719], [5.262, 9.303, 16.883]]}, "run_times": ["melt and quench of 2 cells with the learned potential PET-MAD, 64 runs (172 atoms): 3,196 to 5,453 s each on 4 vCPUs (AMD EPYC).", "r²SCAN relaxation, 128 runs (172 atoms): 432 to 8,788 s each on 16 vCPUs (AMD EPYC, Intel Xeon).", "HSE06 single point, 4 runs (172 atoms): 599 to 1,943 s each on 16 vCPUs (AMD EPYC, Intel Xeon)."]}